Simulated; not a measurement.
{"formula": "CoCuGe", "space_group": "P4/nmm", "property": "electric field gradients and quadrupole couplings", "method": {"name": "r²SCAN", "program": "dft", "known_error": "In our tests on 74 crystals, 83 quadrupole couplings of various elements lay typically 10% from the measured ones, and within 25% four times in five, though small ones can be far off."}, "notes": ["The gradients are for atoms at rest. Vzz is the tensor's principal value of largest size. A coupling is the size of eQVzz/h, for the isotope's tabulated quadrupole moment Q (Stone, IAEA, INDC(NDS)-0833, 2021).", "The remaining notes are on the crystal's structure and ground state.", "r²SCAN puts the magnetic metals Cr, Fe and Co too low in energy beside many of their compounds, so one that has been made can seem unstable, most of all where that element is among its competing phases."], "caution": "Some of these results are doubtful; see the notes after them.", "structure": {"origin_choice": 2, "cell": {"a": 3.667, "c": 5.731}, "sites": [["Co", "2a", 0.75, 0.25, 0], ["Cu", "2c", 0.25, 0.25, 0.3236], ["Ge", "2c", 0.25, 0.25, 0.7451]], "relaxed_in": "r²SCAN", "starting_structure": "a calculated one from the Alexandria database"}, "values": {"sites": {"Co": {"Vzz_1e21_V_per_m2": 0.65, "asymmetry": 0.0, "isotope": "59Co", "quadrupole_coupling_size_MHz": 6.61, "highest_NQR_line_MHz": 1.42}, "Cu": {"Vzz_1e21_V_per_m2": -3.06, "asymmetry": 0.0, "Vzz_axis": "along c (towards a neighbouring Ge)", "isotope": "63Cu", "quadrupole_coupling_size_MHz": 16.3, "highest_NQR_line_MHz": 8.15}, "Ge": {"Vzz_1e21_V_per_m2": -4.7, "asymmetry": 0.0, "isotope": "73Ge", "quadrupole_coupling_size_MHz": 22.3, "highest_NQR_line_MHz": 3.71}}}, "ground_state": {"method": "r²SCAN", "program": "dft", "energy_above_hull_meV_per_atom": 109, "magnetic_order": "none"}, "notes_on_the_results": {"notes": ["By Löwdin's projections, Cu's d orbitals hold 9.71 electrons, and dxy + dx²−y² − (dxz + dyz)/2 − dz² is +0.02, with z along the axis of Vzz. These counts move charge from anions to cations, so they compare only between sites with like neighbours, and to about 0.03 electron. A positive imbalance makes Vzz more positive, but uneven p orbitals, which aren't counted, often outweigh it.", "At Co and Ge, a coarser mesh of k-points may change the gradient by up to a quarter, or by 0.04 × 10²¹ V/m² where it is small."]}, "run_times": {"this_property": ["r²SCAN single point with electric field gradients (6 atoms, 4,840 k-points): 21 s on 16 vCPUs (Intel Xeon).", "r²SCAN single point with electric field gradients (6 atoms, 2,304 k-points): 38 s on 4 vCPUs (Intel Xeon).", "r²SCAN single point (6 atoms, 1,210 k-points): 28 s on 4 vCPUs (Intel Xeon).", "Together these used 10 vCPU-minutes."]}}